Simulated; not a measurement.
{"formula": "Zn4TeSe3", "space_group": "R3m", "property": "point defect", "of": {"defect": "Li on Zn's site", "site": ["Zn", "3a", 0, 0, 0.7469]}, "method": {"name": "HSE06 supercell at one k-point, with the atoms held where r²SCAN+rVV10 left them after a search in PBEsol, and corrected for its size", "program": "VASP 6.6.1, with our DFT code for the band gap and the permittivities, and pydefect 0.10.1 for the correction", "known_error": "Only two deep acceptors' levels were checked, which were 0.06 and 0.13 eV deeper than measured."}, "notes": ["Charges from +1 to −1 were calculated, in a supercell of 56 atoms whose images lie 10.8 Å apart. There, at one mean-value k-point, away from Γ, VASP relaxed eight defect structures with PBEsol, and then, with r²SCAN+rVV10, the best at each charge that the defect held. A relaxation stops, often at its first step in the second functional, once it is predicted to gain under 4 meV more in the first or 8 meV in the second, and that gain is counted. One that runs out of steps may have up to 50 meV left. The size correction (after Kumagai and Oba) uses a static permittivity of 9.6 to 9.8 by axis. Of three sites it is on the one that is lowest at a charge of −1, by 0.01 and 0.38 eV in PBEsol. Its other charges were started only there, and on another site its levels may differ. Of the four sites that Zn has, only three were calculated.", "Only the nearest neighbours are listed, so longer bonds may be left out.", "A shallow level's depth isn't the hybrid's own, since the model takes its mass and permittivity from the study in r²SCAN.", "The remaining notes are on the crystal's structure and ground state.", "Without spin–orbit coupling, a narrow gap in r²SCAN+rVV10 of a compound of Sb, Te, Hg or Tl can be too wide as well as too narrow.", "With spin–orbit coupling a gap in r²SCAN+rVV10 is usually too narrow, so it needn't be nearer the real one than the gap without."], "caution": "Some of these results are doubtful; see the notes after them.", "structure": {"cell": {"a": 4.07, "c": 39.843}, "sites": [["Zn", "3a", 0, 0, 0], ["Zn", "3a", 0, 0, 0.2418], ["Zn", "3a", 0, 0, 0.4943], ["Zn", "3a", 0, 0, 0.7469], ["Te", "3a", 0, 0, 0.3077], ["Se", "3a", 0, 0, 0.061], ["Se", "3a", 0, 0, 0.5557], ["Se", "3a", 0, 0, 0.8083]], "relaxed_in": "r²SCAN+rVV10", "starting_structure": "a calculated one from the Alexandria database"}, "values": {"host_band_gap_eV": 1.52, "stable_charges": [0, -1], "transition_levels": [{"charges": "0/-1", "above_valence_band_eV": 0.08, "below_conduction_band_eV": 1.44, "kind": "shallow acceptor"}]}, "ground_state": {"method": "r²SCAN+rVV10", "program": "our DFT code", "energy_above_hull_meV_per_atom": 23, "magnetic_order": "none"}, "notes_on_the_results": {"notes": ["VASP then ran HSE06 on two of the defect's structures and on the perfect cell, with the atoms held. Those are the states that were stable in r²SCAN or might become so, and the hybrid hasn't tested any other charge. The valence-band top is the perfect cell's highest level, moved by r²SCAN's step from its k-point to the true top, and the gap of 1.5 eV is HSE06's by our DFT code. These values leave out spin–orbit coupling, which narrows the ground state's gap by 0.27 eV.", "As the Fermi level rises through the gap, the defect's charge goes from 0 to −1. (0/−1) is shallow: no deeper state of its hole was found, and a hydrogen-like model with a calculated band mass of 0.57 free-electron masses binds it by roughly 0.081 eV. No positive state was found to be stable in the gap.", "Counting from the valence-band top, the study from r²SCAN+rVV10's energies, in the same gap, has (0/−1) shallow, about 0.081 eV from the valence-band top by a hydrogen-like model.", "At a charge of −1, it has 4 Se at 2.48 to 2.51 Å, where Zn had 4 Se at 2.47 Å.", "In HSE06 some of the charge is in a band at a charge of 0, so that state is left out.", "These further numbers aren't settled. A state at a charge of 0 isn't counted, since some of the charge is in a band. If it is counted, then by HSE06's own states, at 0 and −1, (0/−1) lies 0.05 eV above the valence-band top. The energy of so spread a hole depends on the cell. At its one k-point, the perfect crystal's highest filled level lies 0.25 eV below the valence-band top, and the hole gains up to 0.10 eV by exchange with itself."]}, "run_times": {"this_property": ["Our DFT code, r²SCAN single point, 2 runs (8 atoms): 8 s (64 k-points) and 9 s (256 k-points) on 4 vCPUs.", "Our DFT code, r²SCAN single point with band energies, 3 runs (8 atoms): from 7 s (64 k-points, bands at 3 k-points) to 22 s (64 k-points, bands at 48 k-points) on 4 vCPUs, summing to 36 s.", "Our DFT code, HSE06 single point (8 atoms, 100 k-points): 50 s on 16 vCPUs (AMD EPYC).", "Our DFT code, r²SCAN DFPT Γ-point phonons, permittivity and Born charges with their ground state (8 atoms, 128 k-points, 432-point k-mesh for the density and further k-points of its own for the field's response): 63 s on 16 vCPUs (AMD EPYC).", "pydefect, finite-size charge corrections, 8 runs: 1 to 3 s each on 4 vCPUs (AMD EPYC), summing to 18 s.", "Its runs, timed or not, include those on the perfect crystal, and the semilocal search for the defect's structures."]}}